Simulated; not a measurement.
{"formula": "LiY4S5", "space_group": "I4/m", "property": "optical response and colour of a metal", "method": {"name": "r²SCAN", "program": "dft", "known_error": "In our tests on 21 metals, its reflectance near 633 nm missed the measured one by 4 percentage points in the median, but by 19 to 28 in copper, TiN and AuAl₂, and in an earlier test by 38 in VN."}, "notes": ["The spectrum is that of independent particles, without local fields or spin–orbit coupling. The free electrons' damping isn't calculated, but taken as 0.1 eV. The transitions between bands are smeared by 0.1 eV, and their lifetimes, which would smooth peaks and dips, are left out.", "A reflectance is a flat surface's at normal incidence, and the colour is that of its mirror reflection in daylight. They and ε are means over polarisations. The film is free-standing and has that mean ε, and the sunlight is AM1.5G. The sphere is far smaller than the wavelength, and a value for a range is a mean over photon energy. The dip is the lowest clear local minimum from 390 to 750 nm, and its place is only rough.", "The lowest plasmon is taken as the first energy at which ε₁ rises through zero with an ε₂ under 2, or under 5 if that zero is sharp. The strongest peak of energy loss can lie far higher."], "values": {"unscreened_plasma_energy_of_free_electrons_eV": 4.6, "least_unscreened_plasma_energy_over_polarisations_eV": 3.94, "polarisation_of_plasmon_and_onset": "along c", "lowest_plasmon_eV": 2.43, "interband_onset_eV": null, "width_of_clear_window_above_plasmon_eV": 1.52, "reflectance_percent": {"450 nm": 4, "550 nm": 45, "633 nm": 69, "650 nm": 71}, "permittivity_at_633_nm": {"ε1": -3.4, "ε2": 1.8}, "dip_in_reflectance": {"wavelength_nm": 450, "reflectance_percent": 4}, "interband_ε2": {"0.5 eV": 8.1, "0.75 eV": 15, "1 eV": 22, "1.25 eV": 7.9, "1.5 eV": 3.6, "2 eV": 1.4, "3 eV": 0.67, "5 eV": 4.5}, "plasmonic_quality_−ε1/ε2_at_633_nm": 1.9, "colour_CIELAB": {"L*": 73, "a*": 13, "b*": 77, "C*": 78}, "sunlight_absorbed_by_an_opaque_piece_percent": 40, "daylight_through_a_10_nm_film_percent": 85, "width_of_hyperbolic_range_eV": 0.0, "absorption_of_a_small_sphere_in_water_um2_per_um3": {"400 to 700 nm": 40, "700 to 1350 nm": 9.6}, "mean_interband_ε2_from_800_to_2500_nm": 12}, "structure": {"cell": {"a": 8.683, "c": 5.491}, "sites": [["Li", "2a", 0, 0, 0], ["Y", "8h", 0.2007, 0.3983, 0], ["S", "2b", 0, 0, 0.5], ["S", "8h", 0.0962, 0.7056, 0]], "relaxed_in": "r²SCAN", "starting_structure": "a calculated one from the Alexandria database"}, "ground_state": {"method": "r²SCAN", "program": "dft", "energy_above_hull_meV_per_atom": 4, "magnetic_order": "none"}, "notes_on_the_results": {"notes": ["The free electrons' plasma energy is 4.60 eV (3.9 across c and 5.7 along c). The plasmon is given for light polarised along c, where the crystal conducts best. With the transitions between bands, the lowest plasmon lies at 2.43 eV, where that polarisation's ε₁ rises through zero and ε₂, with the free electrons' part, is 0.56. By axis, the lowest plasmons are: 2.44 eV across c and 2.43 eV along c.", "Up to 8 eV, the mean ε₂ of the transitions between bands has a local peak of 22 at 0.9 eV. For light polarised along c, the ε₂ of the transitions between bands is already over 1 at 0.3 eV, the lowest energy that is looked at, so no onset is given. But it falls under 1 higher up. Counting only energies below 5 eV, it stays there longest from 0.66 eV, and that stretch ends at 3.95 eV. It stays under 1 from the plasmon up to 3.95 eV, which is a clear window of 1.52 eV.", "At 633 nm, by axis, ε is −3.4 + 2.3i across c and −3.5 + 0.75i along c. Depending on the polarisation, it reflects 62% across c and 84% along c, a contrast of 22 points.", "Between 0.5 and 5 eV, a small sphere of it in water absorbs with its most prominent peak at 1.97 eV, where its cross-section for each volume is 153 μm² per μm³ and ε is −3.4 + 0.74i. The sphere's plasmon needs ε₁ near −3.5 and a small ε₂."]}, "run_times": {"this_property": ["r²SCAN single point with independent-particle optics (10 atoms, 320 k-points, 80-point k-mesh for the optics, 120 bands, k·p interpolation between the k-points): 78 s on 4 vCPUs (Intel Xeon)."]}}